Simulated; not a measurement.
{"formula": "Sr2CaGeO", "space_group": "P4/mmm", "property": "Bader charges", "method": {"name": "r²SCAN, with Bader's analysis of the density", "program": "our DFT code", "known_error": "In our tests on over 100 crystals, our DFT code's and VASP's mean charges of an element differed by 0.01 e in the median, and by about 0.3 e at most, in perchlorates, where our DFT code's match a calculation with all the electrons."}, "notes": ["A Bader charge is not an oxidation state: in a salt it's usually smaller, and in an alloy it also counts how the atoms share the space.", "Our own script averages the atoms' charges, and gives any maximum of the density on a bond between two like atoms of a non-metal or metalloid to those atoms.", "Electrons between the atoms, as in an electride, count as an atom's unless the density has a maximum there."], "caution": "The crystal's structure or ground state is in some doubt; see the notes after the results.", "structure": {"cell": {"a": 5.016, "c": 4.789}, "sites": [["Sr", "2e", 0, 0.5, 0.5], ["Ca", "1a", 0, 0, 0], ["Ge", "1c", 0.5, 0.5, 0], ["O", "1b", 0, 0, 0.5]], "relaxed_in": "r²SCAN", "starting_structure": "a calculated one from the Alexandria database"}, "values": {"mean_charges_e": {"Sr": 1.34, "Ca": 1.37, "Ge": -2.49, "O": -1.56}, "mean_basin_volumes_Å3": {"Sr": 19.6, "Ca": 15.4, "Ge": 50.1, "O": 15.8}}, "ground_state": {"method": "r²SCAN", "program": "our DFT code", "energy_above_hull_meV_per_atom": 65, "magnetic_order": "none"}, "notes_on_the_results": {"notes": ["The remaining notes are on the crystal's structure and ground state.", "The ground state's bands, in r²SCAN, touch or overlap only slightly, and that functional can close a real gap."]}, "run_times": {"this_property": ["Our DFT code, r²SCAN single point with Bader charges (5 atoms, 320 k-points): 7 s on 4 vCPUs (AMD EPYC)."]}}